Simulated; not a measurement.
{"formula": "YGe2", "space_group": "Cmmm", "property": "Seebeck coefficient against doping and temperature", "of": {"carriers": "electrons"}, "method": {"name": "Boltzmann equation at a constant relaxation time, on HSE06's bands with spin–orbit coupling, as our own script fitted them to its levels and r²SCAN's", "program": "The DFT code and BoltzTraP2 26.3.1", "known_error": "In our tests on five undoped semimetals at 300 K, it had the wrong sign in two, and missed the measured coefficients by 8 to 79 μV/K, while it gave another, Fe₂VAl, a false gap of about 1 eV. In later tests with the DFT code on ScAs and WSi₂, whose bands overlap by over 1 eV, it had the right signs, and missed their small coefficients by up to 7 μV/K. Our only test on a doped crystal whose bands overlap by over 0.1 eV in r²SCAN was Cu₃SbSe₄, which is really a semiconductor, and there it missed measured coefficients by up to 370 μV/K."}, "notes": ["Each mass is that of one parabolic band with as many electrons and the same conductivity or Seebeck coefficient. Those are of the electrons alone, and count the undoped crystal's own among them.", "The values without an axis are for grains of all orientations side by side.", "While one sign of carrier conducts, the coefficient depends on how the relaxation time changes with energy, and not on its length. The second set of values has scattering in proportion to the density of states, which in doped crystals missed measurements by more, nearly always falling short, and sometimes had the wrong sign. Among undoped semimetals it had the measured sign in CoSi, NbP, NbAs, TaAs and ScAs, but on r²SCAN's bands not in Fe₂VAl.", "Doping only moves the Fermi level in the static crystal's bands, which is crude at 10²¹ per cm³. Phonon drag and polarons are left out, and whether the crystal can be so doped or so heated isn't calculated."], "caution": "Some of these results are doubtful; see the notes after them.", "structure": {"cell": {"a": 4.058, "b": 31.91, "c": 3.956}, "sites": [["Y", "4i", 0, 0.4298, 0], ["Y", "4j", 0, 0.3125, 0.5], ["Ge", "2a", 0, 0, 0], ["Ge", "2c", 0.5, 0, 0.5], ["Ge", "4i", 0, 0.1479, 0], ["Ge", "4i", 0, 0.2271, 0], ["Ge", "4j", 0, 0.0995, 0.5]], "relaxed_in": "r²SCAN", "starting_structure": "a calculated one from the Materials Cloud three-dimensional crystals database, as copied in the data set Massive Atomic Diversity"}, "values": {"seebeck_coefficient_microvolt_per_K": null}, "ground_state": {"method": "r²SCAN", "program": "dft", "energy_above_hull_meV_per_atom": 75, "magnetic_order": "none"}, "notes_on_the_results": {"notes": ["The interpolation misses further points by about 21 meV, which is more than our check allows. So the figures are only a guide, and aren't counted as this crystal's values.", "The bands are r²SCAN's, corrected by a fit to HSE06's own levels at 51 k-points. Near the edges the fit misses a point that is left out of it by about 11 meV, on average.", "The bands have an overlap of 2.13 eV, against an overlap of 1.84 eV in r²SCAN with spin–orbit coupling. A narrow gap or an overlap can change much with the method, and these results with it.", "Within 0.3 eV of their bottom, the conduction bands have minima at a point near k = (0.27, 1, 0.5) (2 valleys). Here k is in the reciprocal axes of the conventional cell. Valleys with a barrier of under 15 meV between them count as one.", "BoltzTraP2 interpolated the bands from 747 k-points that symmetry leaves distinct, and misses further points in and around the overlap by about 21 meV.", "If the real crystal has a gap, even HSE06 may leave it too narrow or closed, since the structure was relaxed without one, which can move the bonds that set it.", "The undoped crystal's own electrons and holes change the coefficient by 10 μV/K or more up to 10²⁰ per cm³ at 300 K, up to 10²¹ at 600 K and up to 10²¹ at 900 K, and the second set's often at heavier doping and lower temperature too. Those values, of which some even have their sign reversed, hang on the overlap, and on giving electrons and holes the same relaxation time.", "The undoped values hang on the overlap, and the coefficient above all on the assumption that electrons and holes have the same relaxation time.", "The highest power factor is sought among the dopings of 10¹⁷ to 10²¹ per cm³ that give the coefficient the carriers' own sign, and leave the Fermi level within 0.5 eV of the overlap. At 300 and 600 K it is still rising at one of those limits. At 900 K there is no such doping. At 300 and 600 K its coefficient is under 100 μV/K in size, so the carriers' own conduction of heat would leave a poor thermoelectric.", "The remaining notes are on the crystal's structure and ground state.", "Another structure of this formula, one built by analogy with a form of TmGe₂, in space group Cmcm, lies 42 meV per atom below the crystal."]}, "run_times": {"this_property": ["r²SCAN+SOC single point with band energies, 14 runs (12 atoms, 216 k-points): from 22 s (bands at 9 k-points) to 53 s (bands at 89 k-points) on 16 vCPUs (AMD EPYC), summing to 9.7 min.", "Gaussian-process model of a hybrid's correction to the bands, 4 runs: 1 to 2 s each on 4 vCPUs, summing to 6 s.", "HSE06+SOC single point with band energies, 6 runs (12 atoms, 25 k-points, light settings): from 3.5 min (bands at 6 k-points) to 8.8 min (bands at 9 k-points) on 32 vCPUs (AMD EPYC), summing to 34 min.", "BoltzTraP2, band interpolation and Boltzmann transport (12 atoms, 19 bands, 747 irreducible k-points): 33 s on 4 vCPUs (Intel Xeon).", "BoltzTraP2, band interpolation and search for valleys (12 atoms, 19 bands, 747 irreducible k-points): 20 s on 4 vCPUs (Intel Xeon).", "Together these used 21 vCPU-hours."]}}